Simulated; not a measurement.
{"formula": "Hf8Zr3", "space_group": "R-3m", "property": "electric field gradients and quadrupole couplings", "method": {"name": "r²SCAN", "program": "dft", "known_error": "In our tests on 74 crystals, 83 quadrupole couplings of various elements lay typically 10% from the measured ones, and within 25% four times in five, though small ones can be far off."}, "notes": ["The gradients are for atoms at rest. Vzz is the tensor's principal value of largest size. A coupling is the size of eQVzz/h, for the isotope's tabulated quadrupole moment Q (Stone, IAEA, INDC(NDS)-0833, 2021). A site's number counts its element's sites in the structure's order.", "Spin–orbit coupling is left out, which can move the gradients at and beside Hf. In our tests it moved some heavy elements' by next to nothing, and Bi's in Bi₂Se₃ by over half."], "caution": "Some of these results are doubtful; see the notes after them.", "values": {"sites": {"Hf1": {"Vzz_1e21_V_per_m2": 0.9, "asymmetry": 0.0, "Vzz_axis": "along c", "isotope": "177Hf", "quadrupole_coupling_size_MHz": 73.3, "highest_NQR_line_MHz": 15.7}, "Hf2": {"Vzz_1e21_V_per_m2": 1.27, "asymmetry": 0.0, "Vzz_axis": "along c", "isotope": "177Hf", "quadrupole_coupling_size_MHz": 104, "highest_NQR_line_MHz": 22.2}, "Hf3": {"Vzz_1e21_V_per_m2": 1.08, "asymmetry": 0.0, "Vzz_axis": "along c", "isotope": "177Hf", "quadrupole_coupling_size_MHz": 87.8, "highest_NQR_line_MHz": 18.8}, "Hf4": {"Vzz_1e21_V_per_m2": 1.3, "asymmetry": 0.0, "Vzz_axis": "along c", "isotope": "177Hf", "quadrupole_coupling_size_MHz": 106, "highest_NQR_line_MHz": 22.8}, "Zr1": {"Vzz_1e21_V_per_m2": -1.62, "asymmetry": 0.0, "isotope": "91Zr", "quadrupole_coupling_size_MHz": 6.9, "highest_NQR_line_MHz": 2.07}, "Zr2": {"Vzz_1e21_V_per_m2": -1.78, "asymmetry": 0.0, "isotope": "91Zr", "quadrupole_coupling_size_MHz": 7.58, "highest_NQR_line_MHz": 2.27}}}, "structure": {"cell": {"a": 3.176, "c": 85.64}, "sites": [["Hf", "6c", 0, 0, 0.0916], ["Hf", "6c", 0, 0, 0.1816], ["Hf", "6c", 0, 0, 0.3638], ["Hf", "6c", 0, 0, 0.4548], ["Zr", "3a", 0, 0, 0], ["Zr", "6c", 0, 0, 0.2725]], "relaxed_in": "r²SCAN", "starting_structure": "a calculated one from the Alexandria database"}, "ground_state": {"method": "r²SCAN", "program": "dft", "energy_above_hull_meV_per_atom": 98, "magnetic_order": "none"}, "notes_on_the_results": {"notes": ["At Hf3, a coarser mesh of k-points changes the gradient by 9%.", "At Zr1 and Zr2, a coarser mesh of k-points may change the gradient by up to a quarter, or by 0.04 × 10²¹ V/m² where it is small."]}, "run_times": {"this_property": ["r²SCAN single point with electric field gradients (11 atoms, 800 k-points): 20 s on 16 vCPUs (Intel Xeon).", "r²SCAN single point with electric field gradients (11 atoms, 484 k-points): 85 s on 4 vCPUs (Intel Xeon).", "Together these used 11 vCPU-minutes."]}}